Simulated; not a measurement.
{"formula": "LaTcSiN", "space_group": "P4/nmm", "property": "Bader charges", "method": {"name": "r²SCAN, with Bader's analysis of the density", "program": "our DFT code", "known_error": "In our tests on over 100 crystals, our DFT code's and VASP's mean charges of an element differed by 0.01 e in the median, and by about 0.3 e at most, in perchlorates, where our DFT code's match a calculation with all the electrons."}, "notes": ["A Bader charge is not an oxidation state: in a salt it's usually smaller, and in an alloy it also counts how the atoms share the space.", "Our own script averages the atoms' charges, and gives any maximum of the density on a bond between two like atoms of a non-metal or metalloid to those atoms.", "Electrons between the atoms, as in an electride, count as an atom's unless the density has a maximum there."], "values": {"mean_charges_e": {"La": 1.79, "Tc": -0.31, "Si": 0.58, "N": -2.06}, "mean_basin_volumes_Å3": {"La": 20.2, "Tc": 18.0, "Si": 12.2, "N": 16.6}}, "structure": {"origin_choice": 2, "cell": {"a": 3.934, "c": 8.646}, "sites": [["La", "2c", 0.25, 0.25, 0.3466], ["Tc", "2a", 0.75, 0.25, 0], ["Si", "2c", 0.25, 0.25, 0.8348], ["N", "2c", 0.25, 0.25, 0.6298]], "relaxed_in": "r²SCAN", "starting_structure": "a calculated one from the Alexandria database"}, "ground_state": {"method": "r²SCAN", "program": "our DFT code", "energy_above_hull_meV_per_atom": 0, "magnetic_order": "none"}, "run_times": {"this_property": ["Our DFT code, r²SCAN single point with Bader charges (8 atoms, 648 k-points): 32 s on 4 vCPUs (Intel Xeon)."]}}